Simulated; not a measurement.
{"what": "the Si 2p and O 1s XPS lines at a defect", "defect": "a dangling bond on Si, backed by three O", "place": "6.1 Å into the amorphous SiO₂ from interface 1, Si(110) under nitrided SiO₂", "stack": "nitrided SiO₂ on Si(110)", "model": "The clean cell has 235 atoms and is 10.9 × 11.5 Å in the plane. It repeats 19 Å of Si and 13 Å of amorphous SiO₂, with no vacuum. In the plane the Si has r²SCAN's lattice constant (a = 5.444 Å). The film is one small, fully bonded network of about 2.3 g/cm³, which stands in for the glass. It has five N atoms near interface 1 and three near interface 2, but its band edges and permittivity are taken as the pure oxide's. The channel's atoms with one, two and three bonds to O or N number 11, 0 and 0 at interface 1, and 10, 0 and 1 at interface 2. The cell is one of 48 networks that were annealed by switching bonds under a model of springs, with four H atoms on chosen sorts of site. The learned potential PET-MAD relaxed the lowest, and r²SCAN chose among eight for a low energy, a clean gap, a small field in the channel and a usual density. The cell was aged until 47 anneals and pushes with PET-MAD proposed nothing that r²SCAN put 0.01 eV lower. r²SCAN then relaxed its atoms and its period. A real interface has many local structures, and this is only one.", "method": "XPS binding energies by ΔSCF in VASP 6.6.1, with plane waves to 420 eV and PAW potentials, in the screened hybrid HSE06, the meta-GGA r²SCAN and the GGA PBEsol, each self-consistent. A binding energy is the total energy with one core electron taken from one atom, less the ground state's, with the atoms held. The valence electrons relax about the hole. The hole is spherical and has no spin, and the other core electrons are frozen, so there are no multiplets, spin–orbit splittings, satellites or widths. The structures were relaxed beforehand in our DFT code's HSE06. The runs have the one k-point (¼, ¼, ¼). The electron leaves the cell, and the hole's periodic images are removed by this study's own solution of Komsa and Pasquarello's model, with the layers' calculated optical permittivities. That leaves a lone hole at its nearest interface, with the thick layer on each side going on for ever, and with any layer of under 8.5 Å between them as it is. No layer has free carriers. The defect has the lowest form that a search found near its site, from starts that were built by rule or proposed by learned potentials. It's named as it was built, and its bonds show what it became. Only a few of the added and near atoms have a hole. Most near ones were picked for a bond to an added atom or for the largest change of their potential in our DFT code, so they aren't typical. Each charge has the spin that a search for lower electronic states found in our DFT code, and keeps it with the hole. Of the charges that stayed at the defect, those given are up to three that HSE06 has lowest as the Fermi level crosses the gap of Si, with the one at its top, and the neutral one of a bare O vacancy. None under −4 was tried, and those over +4 only for some impurities and added protons. The defect's own images are removed by that model too, with static permittivities, and its cell is lined up with the clean stack at the far atoms. The PAW files are H, N, O and Si_GW. VASP's warning from BRMIX comes once, as a charged cell's run starts from neutral atoms' densities, and is harmless there. Where mixing didn't settle, a run went on by direct minimisation, and any error from FEXCP is that first try's.", "known_errors": "Against measurements, this study's HSE06 values (r²SCAN's at metals) were off on average by 0.32 eV (28.4%) in 55 shifts of atoms at interfaces or defects (with the right sign in 50 of the 51 of 0.3 eV or more), 0.33 eV (12.1%) in 16 shifts between layers (with the right sign in 16 of the 16 of 0.3 eV or more) and 0.42 eV (42% of a typical shift of 1 eV) in 38 lines counted from another element's or from a metal's Fermi level. Our marks are 25% with nine right signs in ten for each of the first two groups, and 0.5 eV for the third. By those, the first misses. Without GeO₂'s values, whose miss led us to change Ge's PAW file, the first group was 0.29 eV (26.6%) off, and the first misses. 49 more measured values have no calculated one. A measured peak's assignment to a bonding is itself often inferred, and some were measured on another shell, as Ga's and Ge's 3d. Of the shifts in the first two groups, Si's 36 were 0.20 eV (10.8%) off; O's 12 were 0.50 eV (32.1%) off. As a test of the frozen core, HSE06's shifts between gas molecules were set against all-electron ΔSCF in PySCF: Si 2p was, on average over 5 shifts, 0.26 eV (12%) too large; O 1s was, on average over 15 shifts, 0.02 eV (1%) off. In r²SCAN, a cell of twice the area moved six shifts in three clean stacks by up to 0.04 eV (4% of a shift of 1 eV), and a 4 × 4 mesh of k-points by up to 0.01. A shift between two layers includes this model's interface dipole. Its error can only be judged from the band offsets, which have the functional's own error too. Over this study's defects the size checks average 0.02, 0.03 and 0.07 eV at charges 0, ±1 and ±2 (about 9, 3 and 6% of the initial-state changes), though far-reaching forms have none. At ±3 and ±4, where few have one, the correction for the defect's images averages 0.4 eV (25%). No higher charge has one, so those are the least sure. ", "notes": ["An unpaired electron splits the lines of the atoms that it lies on, and the values are of the mean.", "No value is given where a run didn't converge or gave no result. That is so in HSE06 for Si132 in charge +1, O235 in charge +1 and O235 in charge 0.", "No value is given where the hole pulls an empty level under the filled ones, and draws electrons into it, which sudden photoemission need not do. That is so in r²SCAN and PBEsol for Si132 in charge +1, O235 in charge +1, Si132 in charge 0 and O235 in charge 0.", "No value is given where it wasn't run, as r²SCAN's hole had drawn electrons into an empty level. That is so in HSE06 for Si132 in charge 0."], "conventions": "A shift is positive where the binding energy is higher, and counts from a layer's mean line in the clean stack: Si 2p from that of the Si and O 1s from that of the amorphous SiO₂. A mean line is that of the layer's regular inner atoms, with their mean initial state and the mean screening of up to three of them. A shift's initial-state part is that of the core's Kohn–Sham level in the ground state, and its final-state part is the rest, which comes from how the hole is screened. Each binding energy is calculated as a difference from the same line in a gas, and put on an absolute scale by the measured Si 2p at 107.3 eV in SiH₄ (as given in Ozaki, arXiv:1607.05544, 2016) and O 1s at 539.9 eV in H₂O (as given in Huang, J. Chem. Theory Comput., 20, 7990, 2024). A shift uses no measured value. The valence edge of Si is its bulk's, at the layer's middle in the clean stack, in each functional's own bands, and a crystal's includes spin–orbit coupling. Its distance from this cell's last filled level is our DFT code's, with r²SCAN's for PBEsol. A measurement from the Fermi level is higher by that level's height over the edge. An IAO charge is an atom's charge in our DFT code's intrinsic atomic orbitals, in HSE06, without the hole. Atoms keep their numbers in the clean stack. A depth counts from the plane that divides two layers, which an interface's own atoms can lie on either side of. Both interfaces are Si(110) under nitrided SiO₂. Added atoms follow the last. A change is an atom's binding energy with the defect, less its own in the clean stack. Places in Å count from the defect's centre, with z across the layers. A size check is what a cell of twice the area, relaxed again, would add to a line's initial-state part, going by the potential at that atom in our DFT code's HSE06. The values don't include it.", "mean_lines_of_the_clean_stack": [{"line": "Si 2p", "layer": "Si", "inner_atoms": 72, "of_which_a_hole_counts_in_the_mean": 1, "shift_eV": "the zero", "Si 2p binding energy from the valence edge of Si, eV": {"HSE06": 99.13, "r²SCAN": 99.26, "PBEsol": 99.58}, "standard_deviation_of_their_initial_state_shifts_in_PBEsol_eV": 0.04, "slope_of_the_layer's_initial_state_shifts_along_z_in_PBEsol_eV_per_nm": -0.01, "part of the line that is screening by the other layers, in the continuum model, eV": 0.03}, {"line": "Si 2p", "layer": "amorphous SiO₂", "inner_atoms": 16, "of_which_a_hole_counts_in_the_mean": 3, "shift_eV": {"HSE06": 3.9, "r²SCAN": 4.03, "PBEsol": 3.66}, "Si 2p binding energy from the valence edge of Si, eV": {"HSE06": 103.03, "r²SCAN": 103.29, "PBEsol": 103.23}, "standard_deviation_of_their_initial_state_shifts_in_PBEsol_eV": 0.15, "slope_of_the_layer's_initial_state_shifts_along_z_in_PBEsol_eV_per_nm": 0.06, "part of the line that is screening by the other layers, in the continuum model, eV": -0.21}, {"line": "O 1s", "layer": "amorphous SiO₂", "inner_atoms": 34, "of_which_a_hole_counts_in_the_mean": 3, "shift_eV": "the zero", "O 1s binding energy from the valence edge of Si, eV": {"HSE06": 531.99, "r²SCAN": 532.32, "PBEsol": 532.49}, "standard_deviation_of_their_initial_state_shifts_in_PBEsol_eV": 0.14, "slope_of_the_layer's_initial_state_shifts_along_z_in_PBEsol_eV_per_nm": 0.06, "part of the line that is screening by the other layers, in the continuum model, eV": -0.21}], "the_same_atoms_in_the_clean_stack": [{"atom": "Si132", "place": "6.1 Å into the amorphous SiO₂ from interface 1", "bonds_angstrom": {"H133": 1.468, "O198": 1.613, "O229": 1.623, "O235": 1.625}, "iao_charge": 1.57, "Si 2p shift, eV": {"HSE06": 3.18, "r²SCAN": 3.31, "PBEsol": 2.99}, "parts_of_PBEsol's_shift_eV": {"initial_state": 0.69, "final_state": 2.3}}, {"atom": "O235", "place": "5.6 Å into the amorphous SiO₂ from interface 1", "bonds_angstrom": {"Si159": 1.616, "Si132": 1.625}, "bond_angles_degrees": [133], "iao_charge": -0.92, "O 1s shift, eV": {"HSE06": -0.09, "r²SCAN": -0.08, "PBEsol": -0.08}, "parts_of_PBEsol's_shift_eV": {"initial_state": -0.09, "final_state": 0.01}}], "with_the_defect": [{"charge": "+1", "net_spin_moment_mu_B": 0, "Fermi levels at which our DFT code's HSE06 has it lowest of the charges that stayed at the defect, in eV over the valence edge of Si where that layer comes nearest, in a gap of 1.13 eV": [0.0, 0.36], "place": "5.7 Å into the amorphous SiO₂ from interface 1", "atoms_with_a_hole": [{"atom": "Si132", "which": "0.0 Å from the defect's centre", "place": "5.7 Å into the amorphous SiO₂ from interface 1", "bonds_angstrom": {"O229": 1.542, "O235": 1.548, "O198": 1.551}, "bond_angles_degrees": [118, 120, 122], "iao_charge": 1.92, "size_check_eV": 0.01}, {"atom": "O235", "which": "1.5 Å from the defect's centre", "place": "5.7 Å into the amorphous SiO₂ from interface 1", "bonds_angstrom": {"Si132": 1.548, "Si159": 1.666}, "bond_angles_degrees": [151], "iao_charge": -0.88, "size_check_eV": 0.02}], "near_atoms_angstrom": {"Si132": [0.0, 0.0, 0.0], "O229": [0.7, -1.01, -0.93], "O235": [-1.54, 0.17, -0.01], "O198": [0.83, 0.8, 1.04], "Si165": [2.34, 1.18, 1.61], "Si159": [-2.98, 0.4, 0.79], "Si161": [1.81, -2.15, -1.43], "O185": [-0.81, 0.74, -2.96], "O230": [1.59, 0.95, -2.82], "O179": [3.42, 0.22, 0.86], "O203": [2.36, -1.83, 1.95], "O234": [-2.65, 1.17, 2.17], "O215": [3.1, -2.11, -0.47], "Si164": [0.32, 1.87, -3.28], "O228": [-3.46, -1.06, 1.19], "O186": [0.94, -3.51, -1.2], "O197": [2.48, 2.74, 1.27]}, "PBEsol's initial-state changes of the near atoms' lines, with no hole, eV": {"Si132 2p": 2.99, "O229 1s": 2.15, "O235 1s": 2.24, "O198 1s": 2.33, "Si165 2p": 1.17, "Si159 2p": 1.11, "Si161 2p": 1.07, "O185 1s": 0.79, "O230 1s": 0.69, "O179 1s": 0.88, "O203 1s": 0.67, "O234 1s": 0.84, "O215 1s": 0.78, "Si164 2p": 0.63, "O228 1s": 0.79, "O186 1s": 0.74, "O197 1s": 0.77}}, {"charge": "0", "net_spin_moment_mu_B": 1, "hirshfeld_spins_in_dft's_HSE06": {"Si132": 0.68}, "Fermi levels at which our DFT code's HSE06 has it lowest of the charges that stayed at the defect, in eV over the valence edge of Si where that layer comes nearest, in a gap of 1.13 eV": [0.36, 1.13], "place": "6.1 Å into the amorphous SiO₂ from interface 1", "atoms_with_a_hole": [{"atom": "Si132", "which": "0.0 Å from the defect's centre", "place": "6.1 Å into the amorphous SiO₂ from interface 1", "bonds_angstrom": {"O198": 1.62, "O229": 1.631, "O235": 1.633}, "bond_angles_degrees": [107, 107, 110], "iao_charge": 1.38, "size_check_eV": 0.0}, {"atom": "O235", "which": "1.6 Å from the defect's centre", "place": "5.6 Å into the amorphous SiO₂ from interface 1", "bonds_angstrom": {"Si159": 1.619, "Si132": 1.633}, "bond_angles_degrees": [133], "iao_charge": -0.91, "size_check_eV": 0.0}], "near_atoms_angstrom": {"Si132": [0.0, 0.0, 0.0], "O198": [0.88, 1.16, 0.71], "O229": [0.82, -0.47, -1.33], "O235": [-1.42, 0.68, -0.43], "Si159": [-2.85, 0.83, 0.33], "Si161": [1.84, -1.63, -1.81], "Si165": [2.36, 1.57, 1.2], "O203": [2.47, -1.43, 1.52], "O228": [-3.38, -0.61, 0.75], "O234": [-2.62, 1.59, 1.75], "O186": [1.01, -3.03, -1.61], "O179": [3.51, 0.65, 0.47], "O215": [3.19, -1.67, -0.9], "O185": [-0.73, 1.18, -3.46], "Si167": [3.64, -0.98, 0.49], "O210": [2.44, 1.31, 2.8], "O230": [1.67, 1.43, -3.28]}, "PBEsol's initial-state changes of the near atoms' lines, with no hole, eV": {"Si132 2p": 0.26, "O198 1s": 0.1, "O229 1s": 0.11, "O235 1s": 0.13, "Si159 2p": 0.03, "Si161 2p": 0.01, "Si165 2p": 0.03, "O203 1s": 0.02, "O228 1s": 0.0, "O234 1s": 0.01, "O186 1s": 0.01, "O179 1s": 0.02, "O215 1s": 0.01, "O185 1s": 0.01, "Si167 2p": 0.01, "O210 1s": 0.02, "O230 1s": 0.01}}], "median minutes for one hole on 32 CPUs, with each functional starting from the last one's orbitals": {"PBEsol": 3.2, "r²SCAN": 4.7, "HSE06": 14.2}, "run_times": ["single points of the ground state in VASP, in PBEsol, then r²SCAN, then HSE06, 3 runs (234 to 235 atoms): 1,757 to 2,918 s each on 32 vCPUs (AMD EPYC, Intel Xeon).", "single points with a core hole in VASP, in PBEsol, then r²SCAN, then HSE06, 12 runs (234 to 235 atoms): 1,020 to 8,962 s each on 32 vCPUs (AMD EPYC, Intel Xeon).", "single points with a core hole in VASP, in PBEsol, then r²SCAN (234 atoms): 1,235 s on 32 vCPUs (AMD EPYC)."]}